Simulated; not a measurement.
{"material": "amorphous SiO₂/largely crystalline HfO₂ with an oxide layer of 75% Li and 25% Sc", "family": "dipole layers between amorphous silica and largely crystalline hafnia", "design": {"dopant": "Li", "codopant": "Sc", "share": 25}, "added_cations_1e14_per_cm2": {"Li": 5.44, "Sc": 1.81}, "method": "Learned potentials made this structure. NEP89 quenched the two films, and PET-MAD relaxed them, and then, with every mass set to 25 u, melted the middle of the stack at 5000 K, held it at 3200 K for 4.5 ps, cooled it to 1400 K in 9 ps and then to 100 K, and relaxed it. r²SCAN at 500 eV (PAW, Γ point, dipole correction) then relaxed it for up to 12 steps, towards 0.12 eV/Å. Atoms tagged 0 stayed where the potentials put them, and those tagged 2 moved as one body. The undoped stacks' and crystalline oxides' values were calculated beforehand in the DFT code, with the same PAW files. A threshold shift is the vacuum step of a blank, which is the same stack with a layer of HfO₂, less this stack's.", "check_against_measurements": "This method missed its check: for six elements, differences between mean shifts were 0.32 V off, where 0.25 was allowed and predicting no change gives 0.44. That supports a large change's direction, and not its size. The other quantities are unchecked. No measured shift was compared for Li. Measured with Sc alone, in other stacks: −0.05 V for a whole film of its oxide, with fixed charge taken out (Adachi et al., ECS Transactions 11(4), 157, 2007).", "limits": "There is no silicon channel, gate metal or fixed charge, and the layer was put at the interface by hand. The potentials have no explicit long-range electrostatics. PET-MAD's energies favour large dipoles more than r²SCAN's do, so it probably exaggerates differences between layers. The slab's free faces can set its gap. The melt's height is fixed by an assumed volume for each oxide, which the added thickness mostly repeats.", "note": "This is one small glass. Its step scatters from glass to glass by 0.6 to 1.2 V, depending on the layer, so only the mean of many is a prediction. A state's shares are as the DFT code divides it among the atoms, and another division would give other shares.", "zero_of_the_shifts": "The blank only adds HfO₂ to HfO₂, which should shift nothing, yet its vacuum step lies 0.26 ± 0.05 V from that of the stack with no layer, for an unknown cause. So the zero of these shifts is unsure by about that much, and those from the blank were mostly more negative than the measured ones.", "threshold_shift_of_all_cells_V": {"mean": -0.676, "standard_error": 0.066, "cells": 127, "mean_from_the_stack_with_no_layer": -0.414}, "r2SCAN": {"vacuum_step_hafnia_less_silica_eV": -1.339, "slab_gap_eV": 4.504, "highest_filled_state_shares": {"O": 0.95, "Si": 0.0, "Hf": 0.04, "Sc": 0.0, "Li": 0.0}, "lowest_empty_state_shares": {"O": 0.39, "Si": 0.0, "Hf": 0.6, "Sc": 0.0, "Li": 0.0}, "threshold_shift_V": 0.062, "largest_force_left_eV_per_angstrom": 0.085, "dopants": {"Li": {"effective_coordination_number": 3.11, "oxygen_bond_angstrom": 1.953, "share_of_its_oxygens_on_Si": 0.35, "share_of_its_oxygens_on_Hf": 0.71}, "Sc": {"effective_coordination_number": 3.81, "oxygen_bond_angstrom": 2.0, "share_of_its_oxygens_on_Si": 0.88, "share_of_its_oxygens_on_Hf": 0.38}}, "Si_O_Si_bridges": 41, "oxygens_on_one_Si": 14, "O_O_bonds": 0}, "structure_from_the_learned_potentials": {"cell_angstrom": [10.5, 10.5, 28.0], "elements": "O O O O O O Si O Si Si Si O O O O O Si Si Si O O O O O O Si Si Si O O O Si O O O O Si O O O O Si O O O O Si Si O O Si Si O O Si O O O O O Si Si Si Si O O O Si O O O Si O O Hf O O Hf Hf Hf O O O Hf O O O O Hf O O O Hf O O Hf O O O O Hf O Hf O O Hf O O O O O O Hf Hf Hf O Hf Hf O O O Hf Hf O Hf O O O Hf O Hf O O O O O O O O Hf Hf O O Hf Sc O Li O O Sc O Li O Li Li Li Li O", "tags": "01000110010010111010110110011101111010000110111101110000110000011010101022221112112112212212212122211122122221112211111112221112121121212122221111111111111111", "positions_angstrom": [[2.609, 7.785, 8.438], [3.489, 3.395, 12.288], [5.663, 5.964, 8.655], [4.306, 8.141, 6.489], [8.296, 1.01, 6.326], [9.53, 0.168, 10.789], [9.568, 3.052, 11.98], [8.242, 5.737, 7.65], [5.286, 4.387, 8.588], [8.875, 5.344, 13.82], [10.488, 8.053, 6.603], [6.395, 3.799, 7.579], [3.439, 5.9, 11.41], [2.153, 3.563, 5.87], [4.945, 4.005, 10.156], [1.208, 9.678, 9.689], [2.465, 7.172, 11.626], [8.825, 5.439, 6.163], [1.261, 8.126, 9.269], [3.838, 4.085, 7.926], [5.298, 1.017, 10.672], [1.902, 10.393, 12.924], [0.274, 1.742, 6.159], [9.567, 3.936, 13.361], [6.242, 7.37, 12.081], [6.728, 1.001, 6.656], [0.624, 3.317, 6.404], [2.914, 9.118, 12.96], [7.74, 6.823, 9.953], [8.026, 2.669, 11.664], [6.477, 1.127, 8.284], [5.874, 0.175, 9.448], [2.067, 7.652, 13.139], [7.097, 9.791, 10.115], [7.685, 8.05, 14.981], [6.797, 8.0, 7.674], [0.878, 3.351, 9.56], [1.538, 8.068, 6.086], [9.853, 0.628, 8.354], [2.889, 5.972, 6.414], [6.051, 10.086, 6.232], [0.778, 0.931, 13.532], [1.108, 1.753, 9.776], [4.785, 4.361, 5.51], [1.501, 2.007, 14.51], [2.223, 4.096, 10.034], [5.601, 1.67, 15.268], [0.194, 0.429, 9.699], [9.567, 6.902, 5.866], [10.183, 3.742, 10.609], [8.211, 9.914, 11.304], [7.721, 7.118, 11.572], [9.976, 4.324, 5.834], [4.895, 9.647, 8.554], [7.15, 6.618, 8.467], [6.222, 2.207, 5.672], [8.746, 5.327, 17.098], [1.234, 7.163, 10.572], [7.487, 4.775, 5.4], [0.604, 3.731, 7.958], [3.409, 4.463, 6.392], [5.507, 8.925, 7.236], [6.265, 3.812, 5.959], [3.516, 4.298, 10.979], [3.366, 8.568, 11.398], [0.049, 7.833, 8.255], [4.02, 1.358, 15.466], [2.859, 7.511, 6.854], [8.571, 6.017, 12.382], [9.984, 9.557, 6.254], [7.555, 0.099, 12.663], [9.77, 0.587, 6.747], [8.889, 3.615, 20.586], [1.896, 8.866, 20.592], [7.139, 10.28, 21.071], [3.639, 1.22, 22.6], [1.542, 1.76, 17.577], [7.407, 1.014, 17.412], [3.321, 0.725, 17.363], [5.391, 2.367, 22.174], [3.887, 7.57, 18.269], [9.111, 2.171, 17.284], [3.645, 8.911, 22.551], [0.192, 5.889, 16.641], [5.73, 5.079, 16.956], [1.892, 6.144, 20.783], [7.142, 6.471, 22.595], [7.168, 7.725, 17.947], [7.141, 5.03, 21.07], [1.892, 3.616, 20.588], [5.153, 7.259, 15.828], [5.394, 3.613, 20.587], [3.64, 10.279, 21.074], [7.249, 10.113, 18.957], [8.891, 8.864, 20.589], [8.74, 3.8, 18.476], [0.142, 6.47, 22.597], [5.39, 0.893, 20.785], [7.141, 1.221, 22.596], [0.154, 4.531, 18.927], [3.839, 5.969, 16.684], [10.419, 7.487, 18.004], [8.89, 2.368, 22.171], [3.642, 3.662, 22.545], [2.204, 9.647, 16.787], [1.893, 7.615, 22.175], [1.892, 0.894, 20.784], [0.14, 1.222, 22.598], [3.643, 6.469, 22.596], [7.097, 2.376, 18.841], [7.102, 4.863, 19.058], [6.071, 2.505, 16.59], [0.141, 10.281, 21.073], [3.642, 5.03, 21.069], [8.972, 8.807, 18.455], [9.976, 6.058, 14.803], [5.515, 3.638, 18.414], [7.085, 6.511, 16.241], [3.604, 4.86, 18.631], [5.294, 10.234, 17.126], [8.755, 9.983, 16.761], [5.392, 7.616, 22.171], [1.891, 2.367, 22.173], [0.14, 8.912, 22.549], [5.436, 8.797, 18.482], [3.552, 10.003, 19.002], [6.88, 0.64, 15.249], [8.891, 0.891, 20.783], [1.932, 8.442, 18.27], [5.39, 8.864, 20.586], [8.315, 9.842, 14.624], [4.192, 9.243, 13.867], [5.392, 6.142, 20.781], [10.125, 0.053, 14.285], [7.139, 8.913, 22.546], [0.076, 1.833, 12.377], [7.141, 3.664, 22.547], [1.346, 4.266, 16.671], [0.138, 3.663, 22.544], [0.141, 5.031, 21.07], [8.892, 7.616, 22.174], [8.892, 6.143, 20.783], [0.142, 9.911, 18.93], [1.996, 3.507, 18.433], [3.245, 2.997, 14.186], [7.457, 5.232, 14.643], [5.046, 7.884, 10.819], [3.762, 4.585, 15.216], [5.578, 2.539, 13.901], [6.378, 1.83, 12.113], [3.868, 2.374, 18.432], [0.012, 0.673, 17.516], [2.0, 6.896, 16.771], [4.28, 9.01, 15.641], [0.574, 2.625, 16.013], [5.58, 7.874, 13.748], [5.79, 4.321, 14.938], [8.666, 8.455, 11.797]]}, "structure_after_r2SCAN": {"cell_angstrom": [10.5, 10.5, 28.0], "elements": "O O O O O O Si O Si Si Si O O O O O Si Si Si O O O O O O Si Si Si O O O Si O O O O Si O O O O Si O O O O Si Si O O Si Si O O Si O O O O O Si Si Si Si O O O Si O O O Si O O Hf O O Hf Hf Hf O O O Hf O O O O Hf O O O Hf O O Hf O O O O Hf O Hf O O Hf O O O O O O Hf Hf Hf O Hf Hf O O O Hf Hf O Hf O O O Hf O Hf O O O O O O O O Hf Hf O O Hf Sc O Li O O Sc O Li O Li Li Li Li O", "tags": "01000110010010111010110110011101111010000110111101110000110000011010101022221112112112212212212122211122122221112211111112221112121121212122221111111111111111", "positions_angstrom": [[2.609, 7.785, 8.438], [3.436, 3.401, 12.236], [5.663, 5.964, 8.655], [4.306, 8.141, 6.489], [8.296, 1.01, 6.326], [9.584, 0.132, 10.761], [9.617, 3.06, 11.904], [8.242, 5.737, 7.65], [5.286, 4.387, 8.588], [8.976, 5.361, 13.693], [10.488, 8.053, 6.603], [6.395, 3.799, 7.579], [3.477, 5.919, 11.358], [2.153, 3.563, 5.87], [4.974, 3.994, 10.159], [1.25, 9.692, 9.643], [2.515, 7.203, 11.586], [8.825, 5.439, 6.163], [1.267, 8.132, 9.264], [3.838, 4.085, 7.926], [5.288, 1.003, 10.643], [2.012, 10.444, 12.742], [0.274, 1.742, 6.159], [9.622, 3.916, 13.299], [6.27, 7.263, 12.068], [6.728, 1.001, 6.656], [0.624, 3.317, 6.404], [3.042, 9.184, 12.815], [7.766, 6.86, 9.926], [8.088, 2.703, 11.529], [6.477, 1.127, 8.284], [5.874, 0.159, 9.431], [2.194, 7.732, 13.096], [7.126, 9.789, 10.052], [7.716, 8.082, 14.795], [6.797, 8.0, 7.674], [0.918, 3.36, 9.534], [1.538, 8.068, 6.086], [9.853, 0.628, 8.354], [2.889, 5.972, 6.414], [6.051, 10.086, 6.232], [0.851, 0.911, 13.392], [1.148, 1.762, 9.738], [4.785, 4.361, 5.51], [1.524, 1.96, 14.425], [2.259, 4.127, 9.973], [5.698, 1.748, 15.064], [0.234, 0.438, 9.671], [9.567, 6.902, 5.866], [10.243, 3.79, 10.572], [8.229, 9.93, 11.234], [7.756, 7.11, 11.547], [9.976, 4.324, 5.834], [4.895, 9.647, 8.554], [7.15, 6.618, 8.467], [6.222, 2.207, 5.672], [8.846, 5.366, 16.878], [1.243, 7.19, 10.582], [7.487, 4.775, 5.4], [0.604, 3.731, 7.958], [3.409, 4.463, 6.392], [5.507, 8.925, 7.236], [6.265, 3.812, 5.959], [3.526, 4.312, 10.943], [3.442, 8.564, 11.275], [0.049, 7.833, 8.255], [4.115, 1.44, 15.268], [2.859, 7.511, 6.854], [8.699, 6.009, 12.242], [9.984, 9.557, 6.254], [7.572, 0.176, 12.547], [9.77, 0.587, 6.747], [8.997, 3.661, 20.326], [2.004, 8.912, 20.333], [7.248, 10.326, 20.812], [3.748, 1.266, 22.34], [1.622, 1.777, 17.402], [7.515, 1.067, 17.176], [3.4, 0.77, 17.136], [5.499, 2.413, 21.914], [3.957, 7.618, 18.112], [9.224, 2.227, 17.012], [3.753, 8.957, 22.291], [0.308, 5.903, 16.469], [5.818, 5.126, 16.725], [2.001, 6.19, 20.524], [7.25, 6.517, 22.336], [7.296, 7.761, 17.756], [7.249, 5.076, 20.81], [2.0, 3.662, 20.329], [5.245, 7.381, 15.727], [5.502, 3.659, 20.327], [3.749, 10.325, 20.815], [7.34, 10.164, 18.704], [8.999, 8.91, 20.33], [8.842, 3.835, 18.23], [0.251, 6.516, 22.338], [5.498, 0.939, 20.526], [7.25, 1.267, 22.336], [0.267, 4.604, 18.647], [3.939, 6.049, 16.517], [10.503, 7.528, 17.787], [8.998, 2.414, 21.911], [3.751, 3.708, 22.285], [2.336, 9.658, 16.529], [2.002, 7.661, 21.916], [2.0, 0.94, 20.525], [0.249, 1.268, 22.338], [3.751, 6.515, 22.336], [7.219, 2.422, 18.608], [7.208, 4.909, 18.801], [6.164, 2.558, 16.393], [0.249, 10.327, 20.814], [3.75, 5.076, 20.81], [9.075, 8.853, 18.215], [10.088, 6.104, 14.632], [5.621, 3.677, 18.17], [7.183, 6.534, 16.076], [3.712, 4.906, 18.409], [5.378, 10.274, 16.884], [8.855, 10.033, 16.523], [5.5, 7.662, 21.912], [2.0, 2.413, 21.914], [0.249, 8.958, 22.289], [5.537, 8.826, 18.212], [3.65, 10.065, 18.755], [6.971, 0.71, 15.046], [8.999, 0.937, 20.523], [2.013, 8.497, 18.047], [5.498, 8.91, 20.327], [8.377, 9.855, 14.42], [4.338, 9.355, 13.687], [5.5, 6.188, 20.521], [10.215, -0.034, 14.072], [7.247, 8.959, 22.286], [0.126, 1.839, 12.273], [7.25, 3.71, 22.288], [1.446, 4.259, 16.406], [0.246, 3.709, 22.285], [0.249, 5.077, 20.811], [9.0, 7.662, 21.915], [9.0, 6.189, 20.524], [0.258, 9.954, 18.67], [2.107, 3.534, 18.186], [3.219, 3.062, 14.13], [7.549, 5.268, 14.479], [5.056, 7.646, 10.771], [3.838, 4.687, 15.027], [5.674, 2.652, 13.729], [6.42, 1.897, 11.981], [3.964, 2.432, 18.165], [0.112, 0.668, 17.212], [2.088, 6.922, 16.598], [4.301, 9.092, 15.461], [0.516, 2.657, 15.849], [5.708, 7.971, 13.703], [5.815, 4.444, 14.623], [8.631, 8.487, 11.822]]}, "run_times": ["melt and quench of 2 cells with the learned potential PET-MAD, 64 runs (158 atoms): 2,094 to 6,253 s each on 4 vCPUs (AMD EPYC, Intel Xeon).", "r²SCAN relaxation, 127 runs (158 atoms): 86 to 1,004 s each on 16 vCPUs (AMD EPYC, Intel Xeon).", "HSE06 single point, 4 runs (158 atoms): 359 to 595 s each on 16 vCPUs (AMD EPYC, Intel Xeon)."]}